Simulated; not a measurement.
{"formula": "CaLa4Ag5", "space_group": "P4/mmm", "property": "electric field gradients and quadrupole couplings", "method": {"name": "r²SCAN", "program": "dft", "known_error": "In our tests on 74 crystals, 83 quadrupole couplings of various elements lay typically 10% from the measured ones, and within 25% four times in five, though small ones can be far off."}, "notes": ["The gradients are for atoms at rest. Vzz is the tensor's principal value of largest size. A coupling is the size of eQVzz/h, for the isotope's tabulated quadrupole moment Q (Stone, IAEA, INDC(NDS)-0833, 2021). A site's number counts its element's sites in the structure's order."], "caution": "Some of these results are doubtful; see the notes after them.", "values": {"sites": {"Ca": {"Vzz_1e21_V_per_m2": 0.19, "asymmetry": 0.0, "isotope": "43Ca", "quadrupole_coupling_size_MHz": 0.191, "highest_NQR_line_MHz": 0.041}, "La1": {"Vzz_1e21_V_per_m2": -3.03, "asymmetry": 0.0, "Vzz_axis": "along c", "isotope": "139La", "quadrupole_coupling_size_MHz": 15.1, "highest_NQR_line_MHz": 3.23}, "La2": {"Vzz_1e21_V_per_m2": -1.61, "asymmetry": 0.0, "Vzz_axis": "along c", "isotope": "139La", "quadrupole_coupling_size_MHz": 8.02, "highest_NQR_line_MHz": 1.72}, "Ag1": {"Vzz_1e21_V_per_m2": 0.13, "asymmetry": 0.0}, "Ag2": {"Vzz_1e21_V_per_m2": 0.01}, "Ag3": {"Vzz_1e21_V_per_m2": -0.63, "asymmetry": 0.0}}}, "structure": {"cell": {"a": 3.776, "c": 19.145}, "sites": [["Ca", "1a", 0, 0, 0], ["La", "2g", 0, 0, 0.196], ["La", "2g", 0, 0, 0.3992], ["Ag", "1d", 0.5, 0.5, 0.5], ["Ag", "2h", 0.5, 0.5, 0.0969], ["Ag", "2h", 0.5, 0.5, 0.2971]], "relaxed_in": "r²SCAN", "starting_structure": "a calculated one from the Alexandria database"}, "ground_state": {"method": "r²SCAN", "program": "dft", "energy_above_hull_meV_per_atom": 18, "magnetic_order": "none"}, "notes_on_the_results": {"notes": ["At Ca, Ag1, Ag2 and Ag3, a coarser mesh of k-points may change the gradient by up to a quarter, or by 0.04 × 10²¹ V/m² where it is small.", "At Ag2 the asymmetry comes out as 0.00. Only Vzz is given as a value, and it shows only that the gradient is near zero, since in a metal so small a one may be mostly the k-mesh's noise."]}, "run_times": {"this_property": ["r²SCAN single point with electric field gradients, 2 runs (10 atoms): 17 s (676 k-points) and 24 s (1,350 k-points) on 16 vCPUs (AMD EPYC)."]}}